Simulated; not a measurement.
{"formula": "La2Mn3Sb3O14", "space_group": "C2/m", "property": "electronic permittivity and Born charges", "method": {"name": "HSE06 perturbation theory, with the ions held, on the structure from r²SCAN+U (U = 1.7 eV on Mn), in its magnetic order and averaged over that order's domains", "program": "dft", "known_error": "In our tests of HSE06 on 15 magnetic insulators, beside four in which it gave no value or didn't finish, the electronic permittivity was typically 6% from the measured one, and no crystal's mean error was much over 10%, except in two compounds of Eu, whose values were 20 and 51% too high."}, "notes": ["The indices and the reflectance, at normal incidence, hold well below the gap and above the vibrations, and the polarisability is by Clausius and Mossotti's relation. A single permittivity is a mean over directions, and the single index and the reflectance follow from the mean electronic permittivity. The principal indices are listed lowest first, and the birefringence is their spread.", "Tensors have x along a and y in the plane of a and b, and a Born tensor is that of the atom at its site's listed position, with a row for each direction of the field. An element's sites are numbered in the structure's order.", "The values leave out spin–orbit coupling.", "The remaining notes are on the crystal's structure and ground state.", "In our tests on oxides of divalent Mn or Ni, the gap in r²SCAN with a U was mostly too narrow, by up to 1.8 eV.", "r²SCAN+U can choose the wrong magnetic order, or give one to a crystal that really has none."], "caution": "Some of these results are doubtful; see the notes after them.", "values": {"electronic_permittivity": 4.12, "refractive_index": 2.03, "principal_refractive_indices": [1.994, 2.019, 2.075], "birefringence": 0.08, "reflectance_below_the_gap": 0.116, "electronic_polarisability_Å3_per_formula_unit": 34.0, "electronic_permittivity_tensor": [[4.15, 0, -0.11], [0, 3.98, 0], [-0.11, 0, 4.23]], "born_charges_e": [{"site": "La1", "mean": 4.06, "tensor": [[3.98, 0, 0.05], [0, 3.93, 0], [0.22, 0, 4.28]]}, {"site": "La2", "mean": 4.07, "tensor": [[4.49, 0, -0.04], [0, 3.83, 0], [-0.23, 0, 3.9]]}, {"site": "Mn1", "mean": 3.55, "tensor": [[3.33, 0, -0.53], [0, 3.33, 0], [-0.38, 0, 3.98]]}, {"site": "Mn2", "mean": 2.55, "tensor": [[2.48, 0.23, -0.04], [0.07, 2.6, 0.08], [0.09, 0.02, 2.57]]}, {"site": "Sb1", "mean": 5.24, "tensor": [[5.02, 0, -0.24], [0, 5.25, 0], [-0.63, 0, 5.46]]}, {"site": "Sb2", "mean": 5.01, "tensor": [[4.86, 0.15, 0.26], [0.35, 4.96, 0.04], [0.14, 0.13, 5.21]]}, {"site": "O1", "mean": -2.46, "tensor": [[-2.65, 0, 0.16], [0, -2.11, 0], [0.1, 0, -2.61]]}, {"site": "O2", "mean": -2.39, "tensor": [[-2.08, 0, -0.21], [0, -3.11, 0], [-0.2, 0, -1.98]]}, {"site": "O3", "mean": -2.22, "tensor": [[-2.08, 0, 0.8], [0, -1.48, 0], [0.82, 0, -3.1]]}, {"site": "O4", "mean": -2.34, "tensor": [[-1.86, 0.28, -0.29], [0.21, -2.31, 0.41], [-0.25, 0.36, -2.84]]}, {"site": "O5", "mean": -2.14, "tensor": [[-2.61, 0.13, 0], [0.19, -2.21, 0.02], [0.03, 0.02, -1.62]]}]}, "structure": {"cell": {"a": 12.683, "b": 7.364, "c": 7.272, "beta": 124.67}, "sites": [["La", "2a", 0, 0, 0], ["La", "2c", 0, 0, 0.5], ["Mn", "2b", 0, 0.5, 0], ["Mn", "4f", 0.25, 0.25, 0.5], ["Sb", "2d", 0, 0.5, 0.5], ["Sb", "4e", 0.25, 0.25, 0], ["O", "4i", 0.1452, 0, 0.398], ["O", "4i", 0.1749, 0, 0.9169], ["O", "4i", 0.4321, 0, 0.6849], ["O", "8j", 0.1241, 0.3005, 0.6731], ["O", "8j", 0.1287, 0.2908, 0.076]], "relaxed_in": "r²SCAN+U (U = 1.7 eV on Mn)", "starting_structure": "a calculated one from the Materials Project"}, "ground_state": {"method": "r²SCAN+U", "program": "dft", "energy_above_hull_meV_per_atom": 46, "magnetic_order": "ferrimagnetic", "kind_of_order_is_decided_in_this_method": false}, "notes_on_the_results": {"notes": ["Where the gap without exact exchange is narrow or closed, as it is here, HSE06's electronic permittivity can be far off.", "The structure's stability wasn't tested in HSE06. In r²SCAN+U a vibration at Γ is imaginary, at 92i cm⁻¹.", "The remaining notes are on the crystal's structure and ground state.", "The magnetic order is undecided, since the lowest states are too close to rank with confidence.", "The gap depends on the order: in r²SCAN+U and on the same k-points, another state, with opposed spins and no net moment, has a gap that is 0.16 eV wider."]}, "run_times": {"this_property": ["HSE06 single point (22 atoms, 3×3×3 k-mesh, spin-polarised): 8.0 min on 16 vCPUs (Intel Xeon).", "HSE06 DFPT permittivity and Born charges with their ground state (22 atoms, 3×3×3 k-mesh, further k-points of its own for the field's response, spin-polarised): 13 min on 32 vCPUs (Intel Xeon).", "Together these used 9.0 vCPU-hours."]}}